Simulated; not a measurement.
{"material": "amorphous Al₀.₅Ta₀.₅O₁.₄₅N₀.₃₆ on GaN", "family": "amorphous insulators on GaN and silicon carbide", "design": {"channel": "GaN", "host": "Al", "guest": "Ta", "share": 0.5, "nitrogen": 0.2}, "what": "one periodic stack of amorphous Al₀.₅Ta₀.₅O₁.₄₅N₀.₃₆ and GaN(0001), with two interfaces", "formula": "Al20Ga120Ta20H18N136O65", "method": "Quenched from the melt with the learned potential PET-MAD, and partly relaxed in r²SCAN with the channel's inner planes held. The barriers use this stack's line-up, HSE06 edges for the channel, and dielectric-dependent PBE0 edges for the vibrating glass. The channel is two mirrored halves, whose backs are capped with hydrogen and face each other across a gap.", "check_against_measurements": {"summary": "Barriers for holes were compared with 18 photoemission values from three groups, mostly of simple oxides on GaN. A change of insulator within one group's values was 0.63 eV off, against 1.03 eV for predicting no change, but among the metal oxides alone it was hardly better than predicting no change. Barriers for electrons failed the same check (1.6 eV off, no better than no change), and oxynitrides, the interface's own dipole and the other properties are unchecked.", "properties": {"barrier for holes": {"bar": "missed, with an error in a change of 0.63 eV, where 0.5 was allowed and predicting no change gives 1.03", "least_change_taken_as_resolved": "0.65 eV"}}, "failed": {"barrier for electrons": "an error in a change of 1.63 eV, against a bar of 0.50 and 1.60 for predicting no change"}}, "caveats": ["The hybrid's gaps of these glasses can miss those of real films by about 2 eV either way. Silica's is 9.9 eV against a measured 8.9 (Afanas'ev and Stesmans, 2000), and MgO's barriers on GaN are 2.3 eV for holes and 0.1 for electrons, against a measured 1.2 and 2.8 (Supardan and colleagues, 2019)."], "caution": "Some of these results are doubtful; see the notes after them.", "against_photoemission": "This very pair wasn't compared. In the check's Al₂O₃ on GaN, the insulator's conduction edge over the channel's valence edge is 0.13 eV above the median of 3 series of measurements (whose values span 0.8 eV), and the barrier for holes is within 0.1 eV of the median of 2 series of measurements (whose values span 0.8 eV). In the check's Al₀.₆₄Ti₀.₃₆O₁.₆₈ on GaN, the insulator's conduction edge over the channel's valence edge is 1.55 eV above one group's measured value, and the barrier for holes is 0.66 eV above one group's measured value. In the check's Ta₂O₅ on GaN, the insulator's conduction edge over the channel's valence edge is 0.78 eV above one group's measured value, and the barrier for holes is 0.44 eV above one group's measured value. Nitrogen moves the valence edge, and this design may miss by another amount.", "quench_ps": 13.8, "barriers_ev": {"electrons": 1.11, "holes": 0.504}, "r2scan_gap_at_one_k_point_ev": 1.977, "largest_force_left_ev_angstrom": 0.028, "structure_from_learned_potential": {"lattice_angstrom": [[9.567, 5.524, 0.0], [-9.567, 5.524, 0.0], [0.0, 0.0, 46.013]], "sites_fractional": [["Ga", 0.0011, 0.5, 0.6108], ["Ga", 0.1651, 0.8284, 0.61], ["Ga", 0.9973, 0.0054, 0.6095], ["Ga", 0.1656, 0.3323, 0.6068], ["Ga", 0.3319, 0.6626, 0.6096], ["Ga", 0.329, 0.1633, 0.6064], ["Ga", 0.4973, 0.4944, 0.6081], ["Ga", 0.667, 0.8363, 0.612], ["Ga", 0.4922, 0.9959, 0.6088], ["Ga", 0.6639, 0.3273, 0.6097], ["Ga", 0.8322, 0.6684, 0.6152], ["Ga", 0.8281, 0.1634, 0.6082], ["N", 0.1665, 0.6648, 0.5955], ["N", 0.3266, 0.9938, 0.5945], ["N", 0.1637, 0.1652, 0.5942], ["N", 0.3353, 0.5008, 0.5941], ["N", 0.4985, 0.8309, 0.5968], ["N", 0.5002, 0.3306, 0.5947], ["N", 0.6664, 0.6667, 0.5981], ["N", 0.8292, 0.9979, 0.5946], ["N", 0.6607, 0.1622, 0.5946], ["N", 0.8316, 0.5005, 0.5985], ["N", 0.9981, 0.8336, 0.5984], ["N", 0.996, 0.3322, 0.596], ["Ga", 0.167, 0.6666, 0.5533], ["Ga", 0.3325, 0.9985, 0.5527], ["Ga", 0.1658, 0.166, 0.5524], ["Ga", 0.3343, 0.5009, 0.5525], ["Ga", 0.5005, 0.8329, 0.5539], ["Ga", 0.5006, 0.3333, 0.5527], ["Ga", 0.6677, 0.6676, 0.5547], ["Ga", 0.8324, 0.9993, 0.553], ["Ga", 0.6658, 0.1662, 0.5529], ["Ga", 0.8332, 0.5008, 0.5547], ["Ga", 0.9994, 0.833, 0.5546], ["Ga", 0.9991, 0.3335, 0.5533], ["N", 0.0, 0.5, 0.5394], ["N", 0.1667, 0.8333, 0.5394], ["N", 0.0, 0.0, 0.5394], ["N", 0.1667, 0.3333, 0.5394], ["N", 0.3333, 0.6667, 0.5394], ["N", 0.3333, 0.1667, 0.5394], ["N", 0.5, 0.5, 0.5394], ["N", 0.6667, 0.8333, 0.5394], ["N", 0.5, 0.0, 0.5394], ["N", 0.6667, 0.3333, 0.5394], ["N", 0.8333, 0.6667, 0.5394], ["N", 0.8333, 0.1667, 0.5394], ["Ga", 0.0, 0.5, 0.4969], ["Ga", 0.1667, 0.8333, 0.4969], ["Ga", 0.0, 0.0, 0.4969], ["Ga", 0.1667, 0.3333, 0.4969], ["Ga", 0.3333, 0.6667, 0.4969], ["Ga", 0.3333, 0.1667, 0.4969], ["Ga", 0.5, 0.5, 0.4969], ["Ga", 0.6667, 0.8333, 0.4969], ["Ga", 0.5, 0.0, 0.4969], ["Ga", 0.6667, 0.3333, 0.4969], ["Ga", 0.8333, 0.6667, 0.4969], ["Ga", 0.8333, 0.1667, 0.4969], ["N", 0.1667, 0.6667, 0.483], ["N", 0.3333, 1.0, 0.483], ["N", 0.1667, 0.1667, 0.483], ["N", 0.3333, 0.5, 0.483], ["N", 0.5, 0.8333, 0.483], ["N", 0.5, 0.3333, 0.483], ["N", 0.6667, 0.6667, 0.483], ["N", 0.8333, 1.0, 0.483], ["N", 0.6667, 0.1667, 0.483], ["N", 0.8333, 0.5, 0.483], ["N", 0.0, 0.8333, 0.483], ["N", 1.0, 0.3333, 0.483], ["Ga", 0.1667, 0.6667, 0.4404], ["Ga", 0.3333, 1.0, 0.4404], ["Ga", 0.1667, 0.1667, 0.4404], ["Ga", 0.3333, 0.5, 0.4404], ["Ga", 0.5, 0.8333, 0.4404], ["Ga", 0.5, 0.3333, 0.4404], ["Ga", 0.6667, 0.6667, 0.4404], ["Ga", 0.8333, 1.0, 0.4404], ["Ga", 0.6667, 0.1667, 0.4404], ["Ga", 0.8333, 0.5, 0.4404], ["Ga", 0.0, 0.8333, 0.4404], ["Ga", 1.0, 0.3333, 0.4404], ["N", 0.0, 0.5, 0.4265], ["N", 0.1667, 0.8333, 0.4265], ["N", 0.0, 0.0, 0.4265], ["N", 0.1667, 0.3333, 0.4265], ["N", 0.3333, 0.6667, 0.4265], ["N", 0.3333, 0.1667, 0.4265], ["N", 0.5, 0.5, 0.4265], ["N", 0.6667, 0.8333, 0.4265], ["N", 0.5, 0.0, 0.4265], ["N", 0.6667, 0.3333, 0.4265], ["N", 0.8333, 0.6667, 0.4265], ["N", 0.8333, 0.1667, 0.4265], ["Ga", 0.0, 0.5, 0.384], ["Ga", 0.1667, 0.8333, 0.384], ["Ga", 0.0, 0.0, 0.384], ["Ga", 0.1667, 0.3333, 0.384], ["Ga", 0.3333, 0.6667, 0.384], ["Ga", 0.3333, 0.1667, 0.384], ["Ga", 0.5, 0.5, 0.384], ["Ga", 0.6667, 0.8333, 0.384], ["Ga", 0.5, 0.0, 0.384], ["Ga", 0.6667, 0.3333, 0.384], ["Ga", 0.8333, 0.6667, 0.384], ["Ga", 0.8333, 0.1667, 0.384], ["N", 0.1667, 0.6667, 0.3701], ["N", 0.3333, 1.0, 0.3701], ["N", 0.1667, 0.1667, 0.3701], ["N", 0.3333, 0.5, 0.3701], ["N", 0.5, 0.8333, 0.3701], ["N", 0.5, 0.3333, 0.3701], ["N", 0.6667, 0.6667, 0.3701], ["N", 0.8333, 1.0, 0.3701], ["N", 0.6667, 0.1667, 0.3701], ["N", 0.8333, 0.5, 0.3701], ["N", 0.0, 0.8333, 0.3701], ["N", 1.0, 0.3333, 0.3701], ["H", 0.3333, 1.0, 0.3479], ["H", 0.1667, 0.1667, 0.3479], ["H", 0.3333, 0.5, 0.3479], ["H", 0.5, 0.8333, 0.3479], ["H", 0.6667, 0.6667, 0.3479], ["H", 0.6667, 0.1667, 0.3479], ["H", 0.8333, 0.5, 0.3479], ["H", 0.0, 0.8333, 0.3479], ["H", 1.0, 0.3333, 0.3479], ["Ga", 0.0009, 0.4984, 0.0005], ["Ga", 0.1631, 0.8324, 0.0004], ["Ga", 0.9974, 0.9973, 0.0008], ["Ga", 0.1657, 0.3307, 0.0021], ["Ga", 0.3329, 0.6591, 0.9984], ["Ga", 0.3275, 0.1603, 0.9953], ["Ga", 0.5041, 0.5021, 0.9994], ["Ga", 0.669, 0.8381, 0.9994], ["Ga", 0.488, 0.9904, 0.0011], ["Ga", 0.6611, 0.3262, 0.0024], ["Ga", 0.8324, 0.6653, 0.9993], ["Ga", 0.8363, 0.1668, 0.0019], ["N", 0.1692, 0.6665, 0.0128], ["N", 0.327, 0.0009, 0.0149], ["N", 0.1656, 0.163, 0.0132], ["N", 0.3349, 0.4971, 0.0145], ["N", 0.4966, 0.8266, 0.013], ["N", 0.4937, 0.3282, 0.0125], ["N", 0.6714, 0.6716, 0.0135], ["N", 0.834, 0.9997, 0.0154], ["N", 0.6617, 0.1579, 0.0134], ["N", 0.8318, 0.4987, 0.0135], ["N", 0.9951, 0.8293, 0.0143], ["N", 0.001, 0.3348, 0.0155], ["Ga", 0.1679, 0.6671, 0.0559], ["Ga", 0.3322, 0.0011, 0.0565], ["Ga", 0.1674, 0.1658, 0.0559], ["Ga", 0.3341, 0.5003, 0.0564], ["Ga", 0.4995, 0.8318, 0.056], ["Ga", 0.4974, 0.3319, 0.0556], ["Ga", 0.6678, 0.6678, 0.056], ["Ga", 0.8335, 0.9995, 0.0569], ["Ga", 0.6659, 0.1649, 0.0565], ["Ga", 0.8338, 0.5008, 0.0564], ["Ga", 0.9992, 0.8327, 0.0565], ["Ga", 0.0005, 0.3337, 0.0572], ["N", 0.0, 0.5, 0.0704], ["N", 0.1667, 0.8333, 0.0704], ["N", 0.0, 0.0, 0.0704], ["N", 0.1667, 0.3333, 0.0704], ["N", 0.3333, 0.6667, 0.0704], ["N", 0.3333, 0.1667, 0.0704], ["N", 0.5, 0.5, 0.0704], ["N", 0.6667, 0.8333, 0.0704], ["N", 0.5, 0.0, 0.0704], ["N", 0.6667, 0.3333, 0.0704], ["N", 0.8333, 0.6667, 0.0704], ["N", 0.8333, 0.1667, 0.0704], ["Ga", 0.0, 0.5, 0.1129], ["Ga", 0.1667, 0.8333, 0.1129], ["Ga", 0.0, 0.0, 0.1129], ["Ga", 0.1667, 0.3333, 0.1129], ["Ga", 0.3333, 0.6667, 0.1129], ["Ga", 0.3333, 0.1667, 0.1129], ["Ga", 0.5, 0.5, 0.1129], ["Ga", 0.6667, 0.8333, 0.1129], ["Ga", 0.5, 0.0, 0.1129], ["Ga", 0.6667, 0.3333, 0.1129], ["Ga", 0.8333, 0.6667, 0.1129], ["Ga", 0.8333, 0.1667, 0.1129], ["N", 0.1667, 0.6667, 0.1268], ["N", 0.3333, 1.0, 0.1268], ["N", 0.1667, 0.1667, 0.1268], ["N", 0.3333, 0.5, 0.1268], ["N", 0.5, 0.8333, 0.1268], ["N", 0.5, 0.3333, 0.1268], ["N", 0.6667, 0.6667, 0.1268], ["N", 0.8333, 1.0, 0.1268], ["N", 0.6667, 0.1667, 0.1268], ["N", 0.8333, 0.5, 0.1268], ["N", 0.0, 0.8333, 0.1268], ["N", 1.0, 0.3333, 0.1268], ["Ga", 0.1667, 0.6667, 0.1693], ["Ga", 0.3333, 1.0, 0.1693], ["Ga", 0.1667, 0.1667, 0.1693], ["Ga", 0.3333, 0.5, 0.1693], ["Ga", 0.5, 0.8333, 0.1693], ["Ga", 0.5, 0.3333, 0.1693], ["Ga", 0.6667, 0.6667, 0.1693], ["Ga", 0.8333, 1.0, 0.1693], ["Ga", 0.6667, 0.1667, 0.1693], ["Ga", 0.8333, 0.5, 0.1693], ["Ga", 0.0, 0.8333, 0.1693], ["Ga", 1.0, 0.3333, 0.1693], ["N", 0.0, 0.5, 0.1832], ["N", 0.1667, 0.8333, 0.1832], ["N", 0.0, 0.0, 0.1832], ["N", 0.1667, 0.3333, 0.1832], ["N", 0.3333, 0.6667, 0.1832], ["N", 0.3333, 0.1667, 0.1832], ["N", 0.5, 0.5, 0.1832], ["N", 0.6667, 0.8333, 0.1832], ["N", 0.5, 0.0, 0.1832], ["N", 0.6667, 0.3333, 0.1832], ["N", 0.8333, 0.6667, 0.1832], ["N", 0.8333, 0.1667, 0.1832], ["Ga", 0.0, 0.5, 0.2258], ["Ga", 0.1667, 0.8333, 0.2258], ["Ga", 0.0, 0.0, 0.2258], ["Ga", 0.1667, 0.3333, 0.2258], ["Ga", 0.3333, 0.6667, 0.2258], ["Ga", 0.3333, 0.1667, 0.2258], ["Ga", 0.5, 0.5, 0.2258], ["Ga", 0.6667, 0.8333, 0.2258], ["Ga", 0.5, 0.0, 0.2258], ["Ga", 0.6667, 0.3333, 0.2258], ["Ga", 0.8333, 0.6667, 0.2258], ["Ga", 0.8333, 0.1667, 0.2258], ["N", 0.1667, 0.6667, 0.2397], ["N", 0.3333, 1.0, 0.2397], ["N", 0.1667, 0.1667, 0.2397], ["N", 0.3333, 0.5, 0.2397], ["N", 0.5, 0.8333, 0.2397], ["N", 0.5, 0.3333, 0.2397], ["N", 0.6667, 0.6667, 0.2397], ["N", 0.8333, 1.0, 0.2397], ["N", 0.6667, 0.1667, 0.2397], ["N", 0.8333, 0.5, 0.2397], ["N", 0.0, 0.8333, 0.2397], ["N", 1.0, 0.3333, 0.2397], ["H", 0.3333, 1.0, 0.2619], ["H", 0.1667, 0.1667, 0.2619], ["H", 0.3333, 0.5, 0.2619], ["H", 0.5, 0.8333, 0.2619], ["H", 0.6667, 0.6667, 0.2619], ["H", 0.6667, 0.1667, 0.2619], ["H", 0.8333, 0.5, 0.2619], ["H", 0.0, 0.8333, 0.2619], ["H", 1.0, 0.3333, 0.2619], ["Al", 0.4299, 0.8208, 0.9074], ["Ta", 0.6395, 0.2723, 0.8275], ["N", 0.277, 0.4851, 0.7611], ["N", 0.6664, 0.0572, 0.6985], ["Al", 0.216, 0.2359, 0.9376], ["Ta", 0.8411, 0.0234, 0.6733], ["O", 0.5938, 0.5623, 0.8878], ["N", 0.7538, 0.3443, 0.7251], ["O", 0.1052, 0.8953, 0.9112], ["Ta", 0.6467, 0.9877, 0.7829], ["N", 0.2568, 0.1857, 0.7979], ["Ta", 0.2905, 0.961, 0.9372], ["O", 0.0605, 0.6001, 0.7672], ["N", 0.9979, 0.4843, 0.9587], ["N", 0.0598, 0.3149, 0.7957], ["O", 0.9915, 0.745, 0.809], ["O", 0.5055, 0.6274, 0.6923], ["O", 0.1917, 0.9836, 0.8532], ["Ta", 0.6321, 0.172, 0.9015], ["O", 0.5199, 0.7271, 0.9154], ["Al", 0.4248, 0.6475, 0.7696], ["O", 0.7947, 0.5491, 0.7678], ["O", 0.8236, 0.847, 0.917], ["O", 0.4154, 0.251, 0.7447], ["O", 0.5247, 0.1934, 0.7959], ["N", 0.8344, 0.6849, 0.6568], ["O", 0.6416, 0.172, 0.8618], ["O", 0.7911, 0.1538, 0.6475], ["O", 0.6964, 0.872, 0.6514], ["Al", 0.439, 0.5693, 0.9382], ["O", 0.982, 0.0579, 0.647], ["O", 0.2003, 0.0071, 0.7448], ["O", 0.0406, 0.5406, 0.6497], ["N", 0.4217, 0.1423, 0.6955], ["Al", 0.1294, 0.7407, 0.7938], ["O", 0.9991, 0.371, 0.7379], ["N", 0.2944, 0.1316, 0.9527], ["O", 0.2641, 0.3149, 0.6959], ["O", 0.1473, 0.4705, 0.9052], ["Ta", 0.1808, 0.1315, 0.8376], ["O", 0.7505, 0.1709, 0.8124], ["O", 0.6688, 0.825, 0.8613], ["Al", 0.6711, 0.7445, 0.8956], ["O", 0.3439, 0.829, 0.6985], ["O", 0.691, 0.9019, 0.9611], ["Ta", 0.9348, 0.2062, 0.8246], ["O", 0.0613, 0.1791, 0.9147], ["O", 0.4625, 0.6588, 0.8076], ["O", 0.9464, 0.1977, 0.6992], ["O", 0.9952, 0.3008, 0.8597], ["Ta", 0.5018, 0.9344, 0.7218], ["Al", 0.4846, 0.2929, 0.6654], ["Al", 0.0703, 0.8326, 0.8741], ["O", 0.7471, 0.0881, 0.9107], ["O", 0.5439, 0.5468, 0.9616], ["Al", 0.3169, 0.0025, 0.6669], ["O", 0.1676, 0.333, 0.9615], ["O", 0.5148, 0.2686, 0.9031], ["O", 0.6322, 0.2862, 0.6497], ["O", 0.0711, 0.6776, 0.8726], ["Ta", 0.2523, 0.1394, 0.7151], ["N", 0.4614, 0.0025, 0.9091], ["O", 0.2267, 0.681, 0.815], ["Al", 0.1456, 0.4707, 0.9449], ["O", 0.5231, 0.33, 0.847], ["N", 0.5782, 0.4131, 0.6965], ["Ta", 0.8331, 0.4715, 0.9436], ["O", 0.8831, 0.9088, 0.6973], ["O", 0.3301, 0.6454, 0.6504], ["O", 0.1912, 0.8272, 0.6514], ["O", 0.5048, 0.931, 0.8163], ["O", 0.3562, 0.7253, 0.8719], ["N", 0.8097, 0.6538, 0.715], ["Ta", 0.3999, 0.7527, 0.8306], ["Al", 0.1779, 0.6371, 0.8908], ["O", 0.8803, 0.1733, 0.9632], ["Ta", 0.3416, 0.0929, 0.7754], ["Al", 0.5598, 0.273, 0.722], ["Ta", 0.6592, 0.5956, 0.6864], ["O", 0.3517, 0.3981, 0.9188], ["O", 0.2575, 0.7505, 0.9203], ["Al", 0.8274, 0.6044, 0.8039], ["O", 0.4043, 0.9436, 0.965], ["N", 0.5238, 0.8267, 0.7549], ["Al", 0.8261, 0.2208, 0.7239], ["O", 0.4884, 0.0578, 0.7476], ["O", 0.3156, 0.6017, 0.9581], ["Ta", 0.3318, 0.4875, 0.6715], ["O", 0.9751, 0.9778, 0.9601], ["O", 0.7934, 0.3784, 0.9086], ["N", 0.9804, 0.058, 0.8333], ["O", 0.1504, 0.9802, 0.6881], ["Ta", 0.8085, 0.8431, 0.8354], ["O", 0.1942, 0.5059, 0.6963], ["O", 0.2026, 0.3657, 0.6449], ["Ta", 0.9607, 0.7851, 0.6884], ["Al", 0.9712, 0.8364, 0.9393], ["Ta", 0.8837, 0.5366, 0.7351], ["Al", 0.6362, 0.1329, 0.664], ["Ta", 0.4578, 0.3745, 0.8827], ["O", 0.485, 0.4585, 0.6489], ["Al", 0.2041, 0.2987, 0.7752], ["O", 0.7881, 0.4454, 0.8213], ["O", 0.1234, 0.8356, 0.9613], ["O", 0.764, 0.1072, 0.7551], ["Ta", 0.1694, 0.6581, 0.6772], ["O", 0.6812, 0.3313, 0.9625], ["O", 0.4736, 0.0047, 0.6489], ["Al", 0.1157, 0.3079, 0.8864], ["O", 0.7546, 0.9277, 0.8005], ["O", 0.2675, 0.9127, 0.7892], ["N", 0.2573, 0.2883, 0.8656], ["O", 0.9058, 0.8073, 0.8634], ["Al", 0.1006, 0.4622, 0.7688], ["O", 0.7247, 0.6734, 0.8164], ["O", 0.8547, 0.6566, 0.9546], ["N", 0.0438, 0.6674, 0.7043], ["Al", 0.1129, 0.3266, 0.7162], ["O", 0.3349, 0.1548, 0.6459], ["O", 0.1429, 0.2125, 0.7409], ["Ta", 0.8401, 0.0276, 0.938]]}, "structure_after_r2scan": {"lattice_angstrom": [[9.567, 5.524, 0.0], [-9.567, 5.524, 0.0], [0.0, 0.0, 46.013]], "sites_fractional": [["Ga", 0.0059, 0.5035, 0.6112], ["Ga", 0.1701, 0.8321, 0.6105], ["Ga", 0.0017, 0.0084, 0.6094], ["Ga", 0.1705, 0.3357, 0.6076], ["Ga", 0.3369, 0.6658, 0.6097], ["Ga", 0.3336, 0.1669, 0.607], ["Ga", 0.5024, 0.4983, 0.608], ["Ga", 0.6719, 0.8394, 0.612], ["Ga", 0.497, 0.9992, 0.6089], ["Ga", 0.6684, 0.3301, 0.6096], ["Ga", 0.8372, 0.6716, 0.6153], ["Ga", 0.8323, 0.1665, 0.6083], ["N", 0.1712, 0.6684, 0.5958], ["N", 0.331, 0.9974, 0.5949], ["N", 0.1686, 0.1688, 0.5945], ["N", 0.3396, 0.5039, 0.5942], ["N", 0.5031, 0.8343, 0.5969], ["N", 0.5043, 0.3335, 0.5948], ["N", 0.6714, 0.6702, 0.598], ["N", 0.8337, 0.0012, 0.5947], ["N", 0.665, 0.165, 0.5947], ["N", 0.8363, 0.5034, 0.5986], ["N", 0.0029, 0.8367, 0.5985], ["N", 0.0009, 0.3355, 0.5964], ["Ga", 0.1675, 0.667, 0.5535], ["Ga", 0.3328, 0.999, 0.5529], ["Ga", 0.1665, 0.1667, 0.5527], ["Ga", 0.3345, 0.5011, 0.5526], ["Ga", 0.501, 0.8334, 0.554], ["Ga", 0.501, 0.3336, 0.5528], ["Ga", 0.6684, 0.6682, 0.5546], ["Ga", 0.8329, 0.9997, 0.5531], ["Ga", 0.6661, 0.1664, 0.5529], ["Ga", 0.8339, 0.5013, 0.5548], ["Ga", 0.0001, 0.8334, 0.5547], ["Ga", 0.9998, 0.334, 0.5536], ["N", 0.0, 0.5, 0.5394], ["N", 0.1667, 0.8333, 0.5394], ["N", 0.0, 0.0, 0.5394], ["N", 0.1667, 0.3333, 0.5394], ["N", 0.3333, 0.6667, 0.5394], ["N", 0.3333, 0.1667, 0.5394], ["N", 0.5, 0.5, 0.5394], ["N", 0.6667, 0.8333, 0.5394], ["N", 0.5, 0.0, 0.5394], ["N", 0.6667, 0.3333, 0.5394], ["N", 0.8333, 0.6667, 0.5394], ["N", 0.8333, 0.1667, 0.5394], ["Ga", 0.0, 0.5, 0.4969], ["Ga", 0.1667, 0.8333, 0.4969], ["Ga", 0.0, 0.0, 0.4969], ["Ga", 0.1667, 0.3333, 0.4969], ["Ga", 0.3333, 0.6667, 0.4969], ["Ga", 0.3333, 0.1667, 0.4969], ["Ga", 0.5, 0.5, 0.4969], ["Ga", 0.6667, 0.8333, 0.4969], ["Ga", 0.5, 0.0, 0.4969], ["Ga", 0.6667, 0.3333, 0.4969], ["Ga", 0.8333, 0.6667, 0.4969], ["Ga", 0.8333, 0.1667, 0.4969], ["N", 0.1667, 0.6667, 0.483], ["N", 0.3333, 1.0, 0.483], ["N", 0.1667, 0.1667, 0.483], ["N", 0.3333, 0.5, 0.483], ["N", 0.5, 0.8333, 0.483], ["N", 0.5, 0.3333, 0.483], ["N", 0.6667, 0.6667, 0.483], ["N", 0.8333, 1.0, 0.483], ["N", 0.6667, 0.1667, 0.483], ["N", 0.8333, 0.5, 0.483], ["N", 0.0, 0.8333, 0.483], ["N", 1.0, 0.3333, 0.483], ["Ga", 0.1667, 0.6667, 0.4404], ["Ga", 0.3333, 1.0, 0.4404], ["Ga", 0.1667, 0.1667, 0.4404], ["Ga", 0.3333, 0.5, 0.4404], ["Ga", 0.5, 0.8333, 0.4404], ["Ga", 0.5, 0.3333, 0.4404], ["Ga", 0.6667, 0.6667, 0.4404], ["Ga", 0.8333, 1.0, 0.4404], ["Ga", 0.6667, 0.1667, 0.4404], ["Ga", 0.8333, 0.5, 0.4404], ["Ga", 0.0, 0.8333, 0.4404], ["Ga", 1.0, 0.3333, 0.4404], ["N", 0.0, 0.5, 0.4265], ["N", 0.1667, 0.8333, 0.4265], ["N", 0.0, 0.0, 0.4265], ["N", 0.1667, 0.3333, 0.4265], ["N", 0.3333, 0.6667, 0.4265], ["N", 0.3333, 0.1667, 0.4265], ["N", 0.5, 0.5, 0.4265], ["N", 0.6667, 0.8333, 0.4265], ["N", 0.5, 0.0, 0.4265], ["N", 0.6667, 0.3333, 0.4265], ["N", 0.8333, 0.6667, 0.4265], ["N", 0.8333, 0.1667, 0.4265], ["Ga", 0.0, 0.5, 0.384], ["Ga", 0.1667, 0.8333, 0.384], ["Ga", 0.0, 0.0, 0.384], ["Ga", 0.1667, 0.3333, 0.384], ["Ga", 0.3333, 0.6667, 0.384], ["Ga", 0.3333, 0.1667, 0.384], ["Ga", 0.5, 0.5, 0.384], ["Ga", 0.6667, 0.8333, 0.384], ["Ga", 0.5, 0.0, 0.384], ["Ga", 0.6667, 0.3333, 0.384], ["Ga", 0.8333, 0.6667, 0.384], ["Ga", 0.8333, 0.1667, 0.384], ["N", 0.1667, 0.6667, 0.3701], ["N", 0.3333, 1.0, 0.3701], ["N", 0.1667, 0.1667, 0.3701], ["N", 0.3333, 0.5, 0.3701], ["N", 0.5, 0.8333, 0.3701], ["N", 0.5, 0.3333, 0.3701], ["N", 0.6667, 0.6667, 0.3701], ["N", 0.8333, 1.0, 0.3701], ["N", 0.6667, 0.1667, 0.3701], ["N", 0.8333, 0.5, 0.3701], ["N", 0.0, 0.8333, 0.3701], ["N", 1.0, 0.3333, 0.3701], ["H", 0.3333, 1.0, 0.3479], ["H", 0.1667, 0.1667, 0.3479], ["H", 0.3333, 0.5, 0.3479], ["H", 0.5, 0.8333, 0.3479], ["H", 0.6667, 0.6667, 0.3479], ["H", 0.6667, 0.1667, 0.3479], ["H", 0.8333, 0.5, 0.3479], ["H", 0.0, 0.8333, 0.3479], ["H", 1.0, 0.3333, 0.3479], ["Ga", 0.9998, 0.4989, 0.0002], ["Ga", 0.1625, 0.8328, 0.0003], ["Ga", 0.996, 0.9974, 0.0006], ["Ga", 0.1649, 0.3312, 0.0019], ["Ga", 0.3316, 0.6592, 0.9983], ["Ga", 0.326, 0.161, 0.9951], ["Ga", 0.5039, 0.5036, 0.9995], ["Ga", 0.668, 0.839, 0.9993], ["Ga", 0.4872, 0.9914, 0.0008], ["Ga", 0.6611, 0.3275, 0.0022], ["Ga", 0.8318, 0.6664, 0.999], ["Ga", 0.8357, 0.1674, 0.0017], ["N", 0.1684, 0.667, 0.0128], ["N", 0.3262, 0.0015, 0.0147], ["N", 0.1644, 0.1634, 0.0132], ["N", 0.3341, 0.4977, 0.0145], ["N", 0.4954, 0.8274, 0.0129], ["N", 0.4936, 0.3292, 0.0124], ["N", 0.6713, 0.6729, 0.0136], ["N", 0.8333, 0.0004, 0.0153], ["N", 0.6613, 0.1589, 0.0133], ["N", 0.8313, 0.4997, 0.0136], ["N", 0.9947, 0.83, 0.0142], ["N", 0.0004, 0.3353, 0.0154], ["Ga", 0.1678, 0.6672, 0.0558], ["Ga", 0.332, 0.0012, 0.0564], ["Ga", 0.1672, 0.1659, 0.0559], ["Ga", 0.3339, 0.5002, 0.0564], ["Ga", 0.4993, 0.8319, 0.0559], ["Ga", 0.4972, 0.332, 0.0555], ["Ga", 0.668, 0.6681, 0.056], ["Ga", 0.8334, 0.9996, 0.0569], ["Ga", 0.6658, 0.1649, 0.0564], ["Ga", 0.8337, 0.5011, 0.0564], ["Ga", 0.9989, 0.8327, 0.0564], ["Ga", 0.0004, 0.3339, 0.0571], ["N", 0.0, 0.5, 0.0704], ["N", 0.1667, 0.8333, 0.0704], ["N", 0.0, 0.0, 0.0704], ["N", 0.1667, 0.3333, 0.0704], ["N", 0.3333, 0.6667, 0.0704], ["N", 0.3333, 0.1667, 0.0704], ["N", 0.5, 0.5, 0.0704], ["N", 0.6667, 0.8333, 0.0704], ["N", 0.5, 0.0, 0.0704], ["N", 0.6667, 0.3333, 0.0704], ["N", 0.8333, 0.6667, 0.0704], ["N", 0.8333, 0.1667, 0.0704], ["Ga", 0.0, 0.5, 0.1129], ["Ga", 0.1667, 0.8333, 0.1129], ["Ga", 0.0, 0.0, 0.1129], ["Ga", 0.1667, 0.3333, 0.1129], ["Ga", 0.3333, 0.6667, 0.1129], ["Ga", 0.3333, 0.1667, 0.1129], ["Ga", 0.5, 0.5, 0.1129], ["Ga", 0.6667, 0.8333, 0.1129], ["Ga", 0.5, 0.0, 0.1129], ["Ga", 0.6667, 0.3333, 0.1129], ["Ga", 0.8333, 0.6667, 0.1129], ["Ga", 0.8333, 0.1667, 0.1129], ["N", 0.1667, 0.6667, 0.1268], ["N", 0.3333, 1.0, 0.1268], ["N", 0.1667, 0.1667, 0.1268], ["N", 0.3333, 0.5, 0.1268], ["N", 0.5, 0.8333, 0.1268], ["N", 0.5, 0.3333, 0.1268], ["N", 0.6667, 0.6667, 0.1268], ["N", 0.8333, 1.0, 0.1268], ["N", 0.6667, 0.1667, 0.1268], ["N", 0.8333, 0.5, 0.1268], ["N", 0.0, 0.8333, 0.1268], ["N", 1.0, 0.3333, 0.1268], ["Ga", 0.1667, 0.6667, 0.1693], ["Ga", 0.3333, 1.0, 0.1693], ["Ga", 0.1667, 0.1667, 0.1693], ["Ga", 0.3333, 0.5, 0.1693], ["Ga", 0.5, 0.8333, 0.1693], ["Ga", 0.5, 0.3333, 0.1693], ["Ga", 0.6667, 0.6667, 0.1693], ["Ga", 0.8333, 1.0, 0.1693], ["Ga", 0.6667, 0.1667, 0.1693], ["Ga", 0.8333, 0.5, 0.1693], ["Ga", 0.0, 0.8333, 0.1693], ["Ga", 1.0, 0.3333, 0.1693], ["N", 0.0, 0.5, 0.1832], ["N", 0.1667, 0.8333, 0.1832], ["N", 0.0, 0.0, 0.1832], ["N", 0.1667, 0.3333, 0.1832], ["N", 0.3333, 0.6667, 0.1832], ["N", 0.3333, 0.1667, 0.1832], ["N", 0.5, 0.5, 0.1832], ["N", 0.6667, 0.8333, 0.1832], ["N", 0.5, 0.0, 0.1832], ["N", 0.6667, 0.3333, 0.1832], ["N", 0.8333, 0.6667, 0.1832], ["N", 0.8333, 0.1667, 0.1832], ["Ga", 0.0, 0.5, 0.2258], ["Ga", 0.1667, 0.8333, 0.2258], ["Ga", 0.0, 0.0, 0.2258], ["Ga", 0.1667, 0.3333, 0.2258], ["Ga", 0.3333, 0.6667, 0.2258], ["Ga", 0.3333, 0.1667, 0.2258], ["Ga", 0.5, 0.5, 0.2258], ["Ga", 0.6667, 0.8333, 0.2258], ["Ga", 0.5, 0.0, 0.2258], ["Ga", 0.6667, 0.3333, 0.2258], ["Ga", 0.8333, 0.6667, 0.2258], ["Ga", 0.8333, 0.1667, 0.2258], ["N", 0.1667, 0.6667, 0.2397], ["N", 0.3333, 1.0, 0.2397], ["N", 0.1667, 0.1667, 0.2397], ["N", 0.3333, 0.5, 0.2397], ["N", 0.5, 0.8333, 0.2397], ["N", 0.5, 0.3333, 0.2397], ["N", 0.6667, 0.6667, 0.2397], ["N", 0.8333, 1.0, 0.2397], ["N", 0.6667, 0.1667, 0.2397], ["N", 0.8333, 0.5, 0.2397], ["N", 0.0, 0.8333, 0.2397], ["N", 1.0, 0.3333, 0.2397], ["H", 0.3333, 1.0, 0.2619], ["H", 0.1667, 0.1667, 0.2619], ["H", 0.3333, 0.5, 0.2619], ["H", 0.5, 0.8333, 0.2619], ["H", 0.6667, 0.6667, 0.2619], ["H", 0.6667, 0.1667, 0.2619], ["H", 0.8333, 0.5, 0.2619], ["H", 0.0, 0.8333, 0.2619], ["H", 1.0, 0.3333, 0.2619], ["Al", 0.4282, 0.8234, 0.9077], ["Ta", 0.6435, 0.2867, 0.8282], ["N", 0.2954, 0.4936, 0.7638], ["N", 0.6751, 0.0638, 0.6992], ["Al", 0.2128, 0.2373, 0.9373], ["Ta", 0.8496, 0.0257, 0.6732], ["O", 0.5915, 0.5655, 0.8868], ["N", 0.7676, 0.3537, 0.7253], ["O", 0.1027, 0.8966, 0.9109], ["Ta", 0.6491, 0.0106, 0.7823], ["N", 0.2653, 0.1912, 0.7985], ["Ta", 0.2893, 0.9634, 0.9368], ["O", 0.0844, 0.6109, 0.7672], ["N", 0.9973, 0.4859, 0.9586], ["N", 0.0654, 0.3152, 0.7947], ["O", 0.017, 0.7388, 0.8131], ["O", 0.5174, 0.6358, 0.6928], ["O", 0.1982, 0.9881, 0.8546], ["Ta", 0.6293, 0.1747, 0.9015], ["O", 0.5189, 0.7295, 0.9158], ["Al", 0.4443, 0.6566, 0.772], ["O", 0.8204, 0.5614, 0.7688], ["O", 0.8201, 0.8481, 0.9165], ["O", 0.4306, 0.2552, 0.7448], ["O", 0.5321, 0.2084, 0.796], ["N", 0.8461, 0.69, 0.6572], ["O", 0.6428, 0.1799, 0.862], ["O", 0.7959, 0.1533, 0.6476], ["O", 0.7051, 0.8731, 0.6515], ["Al", 0.4388, 0.5719, 0.9384], ["O", 0.991, 0.0608, 0.6472], ["O", 0.2103, 0.0163, 0.7456], ["O", 0.0505, 0.5442, 0.65], ["N", 0.4381, 0.1485, 0.6959], ["Al", 0.1529, 0.7432, 0.7955], ["O", 0.0145, 0.3816, 0.7373], ["N", 0.291, 0.1329, 0.9526], ["O", 0.2763, 0.3218, 0.696], ["O", 0.1445, 0.4706, 0.9047], ["Ta", 0.1922, 0.1381, 0.8388], ["O", 0.7607, 0.2062, 0.8113], ["O", 0.6592, 0.8258, 0.8605], ["Al", 0.6672, 0.7468, 0.8949], ["O", 0.3554, 0.8317, 0.6994], ["O", 0.6885, 0.9018, 0.9611], ["Ta", 0.9327, 0.2032, 0.822], ["O", 0.0571, 0.18, 0.9146], ["O", 0.4923, 0.6736, 0.8092], ["O", 0.9565, 0.2017, 0.6992], ["O", 0.9908, 0.2944, 0.8578], ["Ta", 0.5134, 0.9372, 0.7225], ["Al", 0.4955, 0.3006, 0.6655], ["Al", 0.0691, 0.834, 0.8733], ["O", 0.742, 0.0869, 0.9106], ["O", 0.5441, 0.5508, 0.962], ["Al", 0.3282, 0.0093, 0.6675], ["O", 0.1647, 0.3333, 0.9615], ["O", 0.5179, 0.2747, 0.9045], ["O", 0.6403, 0.2899, 0.6497], ["O", 0.0661, 0.677, 0.8739], ["Ta", 0.2669, 0.1488, 0.716], ["N", 0.4565, 0.0044, 0.9082], ["O", 0.259, 0.6918, 0.8154], ["Al", 0.1442, 0.4711, 0.9444], ["O", 0.5041, 0.3169, 0.848], ["N", 0.5887, 0.423, 0.696], ["Ta", 0.8336, 0.4735, 0.9429], ["O", 0.8866, 0.9081, 0.6971], ["O", 0.3426, 0.6522, 0.6505], ["O", 0.199, 0.833, 0.6521], ["O", 0.5168, 0.9437, 0.8174], ["O", 0.3572, 0.7281, 0.8728], ["N", 0.8254, 0.6602, 0.7155], ["Ta", 0.4295, 0.7663, 0.8328], ["Al", 0.1788, 0.6397, 0.8906], ["O", 0.8767, 0.1725, 0.9631], ["Ta", 0.3498, 0.0991, 0.7766], ["Al", 0.5761, 0.2877, 0.7213], ["Ta", 0.6743, 0.6068, 0.6871], ["O", 0.3519, 0.4009, 0.9195], ["O", 0.256, 0.7517, 0.9207], ["Al", 0.8478, 0.6259, 0.8044], ["O", 0.4063, 0.9496, 0.9644], ["N", 0.5455, 0.8377, 0.7563], ["Al", 0.8389, 0.2303, 0.7236], ["O", 0.5041, 0.0541, 0.7512], ["O", 0.3135, 0.6016, 0.9582], ["Ta", 0.3466, 0.4955, 0.6716], ["O", 0.9711, 0.9762, 0.9602], ["O", 0.796, 0.3796, 0.9081], ["N", 0.9946, 0.0647, 0.8346], ["O", 0.1643, 0.9872, 0.6893], ["Ta", 0.8173, 0.8659, 0.8358], ["O", 0.2062, 0.5117, 0.6963], ["O", 0.2143, 0.3722, 0.6454], ["Ta", 0.9756, 0.7918, 0.6887], ["Al", 0.9707, 0.8381, 0.9391], ["Ta", 0.9029, 0.5437, 0.7358], ["Al", 0.6433, 0.1366, 0.6644], ["Ta", 0.4553, 0.3764, 0.8835], ["O", 0.4971, 0.4672, 0.6488], ["Al", 0.2167, 0.3055, 0.7761], ["O", 0.7722, 0.4704, 0.8251], ["O", 0.1237, 0.8376, 0.9613], ["O", 0.7776, 0.121, 0.7552], ["Ta", 0.1807, 0.6622, 0.6772], ["O", 0.6836, 0.3349, 0.9623], ["O", 0.4811, 0.0083, 0.6491], ["Al", 0.1077, 0.3062, 0.8857], ["O", 0.7764, 0.9851, 0.8056], ["O", 0.2788, 0.9206, 0.7905], ["N", 0.2552, 0.2921, 0.867], ["O", 0.9039, 0.8123, 0.8628], ["Al", 0.1181, 0.4697, 0.7687], ["O", 0.7649, 0.7253, 0.8093], ["O", 0.8552, 0.6588, 0.9546], ["N", 0.057, 0.6733, 0.7044], ["Al", 0.1236, 0.3312, 0.7154], ["O", 0.345, 0.1615, 0.6465], ["O", 0.158, 0.2231, 0.741], ["Ta", 0.8364, 0.0274, 0.9377]]}, "definitions": "The barrier for holes is the channel's valence edge less the insulator's, and that for electrons is the insulator's conduction edge less the channel's. By our own rule, the glass's valence edge passes over one filled level for every 20 anions, which in oxides usually puts it 0.2 to 0.7 eV under the highest, and with nitrogen can put it further. Its conduction edge passes over up to as many empty levels that are spread over fewer than ten atoms.", "notes_on_the_results": {"known_limit": "Against 12 measured cases on GaN and SiC, ten of this method's conduction edges were within about 0.8 eV, as often high as low. MgO's was about 3 eV too low, and that of an oxide of Al and Ti 1.5 eV too high. So a change in the barrier for electrons between insulators was no better than predicting none. "}, "run_times": ["r²SCAN and HSE06 on the channel's crystal (4 atoms): 11 s on 16 vCPUs (Intel Xeon).", "melt, quench and vibrations of the glass with PET-MAD, 6 runs (107 atoms): 2,196 to 2,547 s each on 4 vCPUs (AMD EPYC).", "r²SCAN relaxation of the glass in the DFT code, 6 runs (107 atoms): 166 to 390 s each on 16 vCPUs (AMD EPYC, Intel Xeon).", "levels of the glass in the DFT code, once with HSE06 and twice with dielectric-dependent PBE0, 6 runs (107 atoms): 155 to 775 s each on 16 vCPUs (AMD EPYC, Intel Xeon).", "melt and quench of the insulator on the channel with PET-MAD, 10 runs (289 atoms): 1,052 to 3,709 s each on 16 vCPUs (AMD EPYC, Intel Xeon).", "r²SCAN relaxation of the stack in the DFT code, 10 runs (379 atoms): 379 to 1,660 s each on 16 vCPUs (AMD EPYC, Intel Xeon)."]}